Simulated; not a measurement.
{"formula": "HfO2", "space_group": "P2_1/c", "property": "the gap in a hybrid whose share of exact exchange follows the crystal's screening", "method": {"name": "a dielectric-dependent hybrid, starting from the crystal as relaxed in r²SCAN", "program": "dft", "run_in": "DD-r²SCANH with spin–orbit coupling", "in_general": "DD-r²SCANH is r²SCAN with a share 1/ε∞ of exact exchange at every range. Elements beyond Ni bring spin–orbit coupling, except beside some lanthanides. Zero-point motion, narrowing wide gaps by up to 1 eV, is omitted. Allowing for both, over 39 solids (Riemelmoser et al., 2026, Nat. Commun. 17, 8323) its mean error was 0.1 eV for gaps under 4.5 eV and 0.4 above. HSE06 rivals it only below 2 eV. The DFT code gives the permittivity and the levels, and our own scripts find the band edges among them.", "caveats": ["This hybrid has no fitted number, but its authors chose r²SCAN as its base by agreement with measured band gaps, and this crystal may have been among those compared."]}, "notes": ["The DFT code calculated the crystal as relaxed in r²SCAN, with no atom moved, in the dielectric-dependent hybrid DD-r²SCANH, which here is r²SCAN with 22.0% exact exchange at every range."], "values": {"band_gap_by_DD-r²SCANH_in_eV": 6.54, "excess_of_the_least_direct_gap_over_the_band_gap_by_DD-r²SCANH_in_eV": 0.07, "electronic_permittivity_by_r²SCAN": 4.54}, "structure": {"cell": {"a": 5.114, "b": 5.181, "c": 5.296, "beta": 99.49}, "sites": [["Hf", "4e", 0.2238, 0.0419, 0.2919], ["O", "4e", 0.0521, 0.7424, 0.5214], ["O", "4e", 0.4302, 0.1665, 0.6558]], "relaxed_in": "r²SCAN", "starting_structure": "a measured one from the Crystallography Open Database"}, "notes_on_the_results": {"notes": ["That share is the inverse of the electronic permittivity, which by perturbation theory in r²SCAN is 4.54, the mean of the principal values 4.32, 4.63 and 4.67.", "Band gap in DD-r²SCANH, with spin–orbit coupling: 6.54 eV, indirect, from Γ to the zone-boundary point k = (0.5, 0, 0). The least direct gap is 6.61 eV, at a point near k = (0.45, 0, 0.13). Without the coupling the band gap is the same. Here k is in the reciprocal axes of the conventional cell."]}, "run_times": {"this_calculation": ["r²SCAN DFPT permittivity and Born charges with their ground state (12 atoms, 72 k-points, 288-point k-mesh for the field's response in a reduced basis): 1.9 min on 16 vCPUs (AMD EPYC).", "r²SCAN-based global hybrid single point with band energies (12 atoms, 40 k-points, bands at 5 k-points): 31 s on 16 vCPUs (AMD EPYC).", "r²SCAN+SOC single point with band energies (12 atoms, 48 k-points, with a search for the band edges over many further k-points): 2.0 min on 16 vCPUs (AMD EPYC).", "r²SCAN-based global hybrid+SOC single point with band energies (12 atoms, 40 k-points, bands at 2 k-points): 3.9 min on 16 vCPUs (AMD EPYC).", "Together these used 2.2 vCPU-hours."]}}